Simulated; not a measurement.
{"formula": "LaPdAlN", "space_group": "P4/nmm", "property": "Bader charges", "method": {"name": "r²SCAN, with Bader's analysis of the density", "program": "our DFT code", "known_error": "In our tests on over 100 crystals, our DFT code's and VASP's mean charges of an element differed by 0.01 e in the median, and by about 0.3 e at most, in perchlorates, where our DFT code's match a calculation with all the electrons."}, "notes": ["A Bader charge is not an oxidation state: in a salt it's usually smaller, and in an alloy it also counts how the atoms share the space.", "Our own script averages the atoms' charges, and gives any maximum of the density on a bond between two like atoms of a non-metal or metalloid to those atoms.", "Electrons between the atoms, as in an electride, count as an atom's unless the density has a maximum there."], "structure": {"origin_choice": 2, "cell": {"a": 3.955, "c": 8.942}, "sites": [["La", "2c", 0.25, 0.25, 0.3581], ["Pd", "2a", 0.75, 0.25, 0], ["Al", "2c", 0.25, 0.25, 0.8341], ["N", "2c", 0.25, 0.25, 0.6252]], "relaxed_in": "r²SCAN", "starting_structure": "a calculated one from the Alexandria database"}, "values": {"mean_charges_e": {"La": 1.74, "Pd": -1.63, "Al": 1.94, "N": -2.05}, "mean_basin_volumes_Å3": {"La": 21.1, "Pd": 24.6, "Al": 6.6, "N": 17.6}}, "ground_state": {"method": "r²SCAN", "program": "our DFT code", "energy_above_hull_meV_per_atom": 49, "magnetic_order": "none"}, "run_times": {"this_property": ["Our DFT code, r²SCAN single point with Bader charges (8 atoms, 648 k-points): 17 s on 4 vCPUs (AMD EPYC)."]}}